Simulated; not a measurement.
{"formula": "NaErWMoO8", "space_group": "I-4", "property": "electric field gradients and quadrupole couplings", "method": {"name": "r²SCAN", "program": "our DFT code", "known_error": "In our tests on 74 crystals, 83 quadrupole couplings of various elements lay typically 10% from the measured ones, and within 25% four times in five, though small ones can be far off."}, "notes": ["The gradients are for atoms at rest. Vzz is the tensor's principal value of largest size. A coupling is the size of eQVzz/h, for the isotope's tabulated quadrupole moment Q (Stone, IAEA, INDC(NDS)-0833, 2021). A site's number counts its element's sites in the structure's order.", "Spin–orbit coupling is left out, which can move the gradients at and beside W. In our tests it moved some heavy elements' by next to nothing, and Bi's in Bi₂Se₃ by over half.", "We haven't compared a gradient at W with measurement, so the known error doesn't cover it.", "Any hyperfine field from the 4f moments of Er is left out.", "The remaining notes are on the crystal's structure and ground state.", "Er is calculated as trivalent, with its 4f electrons held in the core, so their moment and levels are left out. Its PAW file is pslibrary's, regenerated with an added f projector that was set by agreement with VASP.", "The gap in r²SCAN is usually too narrow, but the 4f levels that are left out, above all Pr's and Tb's, can really lie inside a wide gap, and make the real one narrower still.", "The ground state's values with spin–orbit coupling are our DFT code's without it, plus the changes that VASP finds in r²SCAN, since our DFT code can't add it with our PAW files that hold 4f electrons in the core."], "structure": {"cell": {"a": 5.162, "c": 11.149}, "sites": [["Na", "2a", 0, 0, 0], ["Er", "2c", 0, 0.5, 0.25], ["W", "2b", 0, 0, 0.5], ["Mo", "2d", 0, 0.5, 0.75], ["O", "8g", 0.1479, 0.2458, 0.4098], ["O", "8g", 0.166, 0.7438, 0.8322]], "relaxed_in": "r²SCAN", "starting_structure": "a calculated one from the Open Quantum Materials Database"}, "values": {"sites": {"Na": {"Vzz_1e21_V_per_m2": -0.31, "asymmetry": 0.0, "Vzz_axis": "along c", "isotope": "23Na", "quadrupole_coupling_size_MHz": 0.768, "highest_NQR_line_MHz": 0.384}, "Er": {"Vzz_1e21_V_per_m2": null}, "W": {"Vzz_1e21_V_per_m2": 5.2, "asymmetry": 0.0}, "Mo": {"Vzz_1e21_V_per_m2": 12.1, "asymmetry": 0.0, "isotope": "95Mo", "quadrupole_coupling_size_MHz": 6.42, "highest_NQR_line_MHz": 1.93}, "O1": {"Vzz_1e21_V_per_m2": 2.88, "asymmetry": 0.24, "isotope": "17O", "quadrupole_coupling_size_MHz": 1.78, "highest_NQR_line_MHz": 0.528}, "O2": {"Vzz_1e21_V_per_m2": 2.93, "asymmetry": 0.48, "isotope": "17O", "quadrupole_coupling_size_MHz": 1.81, "highest_NQR_line_MHz": 0.522}}}, "ground_state": {"method": "r²SCAN", "program": "our DFT code", "energy_above_hull_meV_per_atom": 0, "magnetic_order_without_4f_moments": "none"}, "notes_on_the_results": {"notes": ["In 10²¹ V/m², Vzz comes out as −8.18 (asymmetry 0.00) at Er. That isn't given as a value, since the 4f electrons are frozen as a round shell, which leaves out their own gradient."]}, "run_times": {"this_property": ["Our DFT code, r²SCAN single point with electric field gradients (12 atoms, 245 k-points): 12 s on 4 vCPUs (Intel Xeon)."]}}